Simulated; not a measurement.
{"formula": "K5ReO6", "space_group": "C2/m", "property": "spin–orbit splittings at the band edges", "method": {"name": "r²SCAN with spin–orbit coupling", "program": "dft", "known_error": "In our tests on 11 semiconductors with no atom heavier than tellurium, r²SCAN's split-off energies were typically 5% under the measured ones (in Carrier and Wei, arXiv:cond-mat/0403409), while its gaps are usually too narrow, and its spin splittings have had only one test against measurement (Sakano et al., arXiv:1205.3005)."}, "notes": ["The bands, and so the gap, were made self-consistent with spin–orbit coupling, with no atom moved.", "The crystal has an inversion, which with time reversal keeps every level twofold, so no band's spins are split.", "Coordinates of k are in the reciprocal axes of the conventional cell.", "The remaining notes are on the crystal's structure and ground state.", "The gap in r²SCAN is typically 20 to 30% too narrow, by our tests."], "structure": {"cell": {"a": 6.337, "b": 10.846, "c": 6.166, "beta": 110.65}, "sites": [["K", "2a", 0, 0, 0], ["K", "4g", 0, 0.3322, 0], ["K", "4h", 0, 0.1662, 0.5], ["Re", "2d", 0, 0.5, 0.5], ["O", "4i", 0.3195, 0, 0.6875], ["O", "8j", 0.1868, 0.3763, 0.6921]], "relaxed_in": "r²SCAN", "starting_structure": "a calculated one, made by putting other elements into a structure from the Materials Project or the Crystallography Open Database and relaxing it with the learned potential PET-OMat"}, "values": {"r²SCAN_gap_without_the_coupling_eV": 2.83, "r²SCAN_gap_with_the_coupling_eV": 2.75, "valence_top_at": "near k = (0, 0.96, 0.5)", "conduction_bottom_at": "zone-boundary point k = (0, 1, 0)", "valence_spin_splitting_meV": 0, "valence_spin_splitting_coefficient_α_eV_Å": 0, "conduction_spin_splitting_meV": 0, "conduction_spin_splitting_coefficient_α_eV_Å": 0}, "ground_state": {"method": "r²SCAN", "program": "dft", "energy_above_hull_meV_per_atom": 0, "magnetic_order": "none"}, "notes_on_the_results": {"notes": ["Without the coupling, the valence edge at the zone-boundary point k = (0, 1, 0.5) has three levels within 175 meV. With it, the second pair of levels there lies 91 meV lower than the first, and the third 176 meV lower. The closest fit to one threefold level has a split-off energy of 16 meV. That doesn't count as a value, since unrelated levels can fit so small an energy by chance.", "Without the coupling, the conduction edge at the zone-boundary point k = (0, 1, 0) has three levels within 468 meV. With it, the second pair of levels there lies 302 meV higher than the first, and the third 739 meV higher. The closest fit to one threefold level has a split-off energy of 494 meV, with the reverse of the coupling's sign in p orbitals. That doesn't count as a value, since levels so far apart may be unrelated, and fit by chance."]}, "run_times": {"this_property": ["r²SCAN+SOC single point with band energies (12 atoms, 60 k-points, with a search for the band edges over many further k-points): 14 s on 16 vCPUs (Intel Xeon)."]}}